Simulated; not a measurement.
{"formula": "CuGa2Se3Br", "space_group": "Cm", "property": "band gap", "method": {"name": "HSE06, without phonons or spin–orbit coupling, but for the values that name the coupling", "program": "dft", "known_error": "In our tests on 80 compounds of Cu or Ag, HSE06 missed the measured gap by 0.35 eV on average, and was usually too narrow."}, "notes": ["The remaining notes are on the crystal's structure and ground state.", "r²SCAN binds monovalent Cu in halides too weakly against divalent Cu and the metal, by 0.3 to 0.5 eV for each Cu atom in our tests against measurement. So it makes the real CuCl, CuBr and CuI unstable, and halides with less Cu too stable."], "structure": {"cell": {"a": 12.858, "b": 3.858, "c": 6.876, "beta": 99.02}, "sites": [["Cu", "2a", 0, 0, 0], ["Ga", "2a", 0.2553, 0, 0.7363], ["Ga", "2a", 0.5007, 0, 0.4901], ["Se", "2a", 0.4439, 0, 0.8102], ["Se", "2a", 0.6943, 0, 0.5326], ["Se", "2a", 0.9355, 0, 0.3022], ["Br", "2a", 0.196, 0, 0.0443]], "relaxed_in": "r²SCAN+rVV10", "starting_structure": "a calculated one, made by putting other elements into a structure from the Materials Project or the Crystallography Open Database and relaxing it with the learned potential PET-OMat"}, "values": {"band_gap_eV": 1.67, "gap_type": "direct", "valence_top_at": "Γ", "conduction_bottom_at": "Γ", "least_direct_gap_eV": 1.67, "band_gap_with_spin_orbit_eV": 1.66}, "ground_state": {"method": "r²SCAN+rVV10", "program": "dft", "energy_above_hull_meV_per_atom": 25, "band_gap_eV": 0.84, "magnetic_order": "none"}, "notes_on_the_results": {"notes": ["The gap with spin–orbit coupling is HSE06's, less the 0.01 eV that the coupling takes from the gap in r²SCAN on this structure."]}, "run_times": {"this_property": ["HSE06 single point with band energies (7 atoms, 96 k-points, bands at 3 k-points): 38 s on 16 vCPUs (Intel Xeon).", "r²SCAN single point, 2 runs (7 atoms): 8 s (60 k-points) and 23 s (240 k-points) on 4 vCPUs (Intel Xeon).", "r²SCAN single point with band energies (7 atoms, 128 k-points, bands at 236 k-points): 17 s on 16 vCPUs (Intel Xeon).", "r²SCAN single point with band energies (7 atoms, 128 k-points, bands at 32 k-points): 15 s on 4 vCPUs (Intel Xeon).", "r²SCAN+SOC single point with band energies (7 atoms, 96 k-points, with a search for the band edges over many further k-points): 25 s on 16 vCPUs (Intel Xeon).", "Together these used 24 vCPU-minutes.", "Of these, the runs added for a study of the band edges with spin–orbit coupling (methods run: r²SCAN, r²SCAN+SOC) used 14 vCPU-minutes.", "A calculation may also rest on runs that weren't added for it."]}}